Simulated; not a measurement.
{"material": "amorphous SiO₂/largely crystalline HfO₂ with an oxide layer of 50% Eu and 50% Nb", "family": "dipole layers between amorphous silica and largely crystalline hafnia", "design": {"dopant": "Eu", "codopant": "Nb", "share": 50}, "added_cations_1e14_per_cm2": {"Eu": 3.63, "Nb": 3.63}, "method": "Learned potentials made this structure. NEP89 quenched the two films, and PET-MAD relaxed them, and then, with every mass set to 25 u, melted the middle of the stack at 5000 K, held it at 3200 K for 4.5 ps, cooled it to 1400 K in 9 ps and then to 100 K, and relaxed it. r²SCAN in VASP at 420 eV (PAW, Γ point, dipole correction) then relaxed it for up to 12 steps, towards 0.12 eV/Å. Atoms tagged 0 stayed where the potentials put them, and those tagged 2 moved as one body. A threshold shift is the vacuum step of a blank, which is the same stack with a layer of HfO₂, less this stack's. The learned potential is poor for open 4f shells, so it melted Y in place of Eu, and only the DFT relaxation tells the two apart. There Eu is trivalent, with its 4f electrons held in the core, so their levels are left out of the gap. Our DFT code has no PAW file of Eu, Gd or Yb with 4f in the core, so VASP calculated these cells. The undoped ones are our DFT code's.", "check_against_measurements": "This method missed its check: for six elements, differences between mean shifts were 0.32 V off, where 0.25 was allowed and predicting no change gives 0.44. That supports a large change's direction, and not its size. The other quantities are unchecked. No measured shift was compared for Eu. No measured shift was compared for Nb.", "limits": "There is no silicon channel, gate metal or fixed charge, and the layer was put at the interface by hand. The potentials have no explicit long-range electrostatics. PET-MAD's energies favour large dipoles more than r²SCAN's do, so it probably exaggerates differences between layers. The slab's free faces can set its gap. The melt's height is fixed by an assumed volume for each oxide, which the added thickness mostly repeats.", "note": "This is one small glass. Its step scatters from glass to glass by 0.6 to 1.2 V, depending on the layer, so only the mean of many is a prediction. A state's shares are of its weight inside VASP's PAW spheres, and another division would give other shares.", "zero_of_the_shifts": "The blank only adds HfO₂ to HfO₂, which should shift nothing, yet its vacuum step lies 0.26 ± 0.05 V from that of the stack with no layer, for an unknown cause. So the zero of these shifts is unsure by about that much, and those from the blank were mostly more negative than the measured ones. This layer's mean shift is negative from the blank and positive from the stack with no layer, so the calculation doesn't show which way it moves a threshold.", "threshold_shift_of_all_cells_V": {"mean": -0.213, "standard_error": 0.067, "cells": 127, "mean_from_the_stack_with_no_layer": 0.052}, "r2SCAN": {"vacuum_step_hafnia_less_silica_eV": -1.36, "slab_gap_eV": 2.8, "highest_filled_state_shares": {"Si": 0.0, "O": 0.93, "Hf": 0.05, "Eu": 0.01, "Nb": 0.0}, "lowest_empty_state_shares": {"Si": 0.0, "O": 0.18, "Hf": 0.07, "Eu": 0.03, "Nb": 0.72}, "threshold_shift_V": -0.615, "largest_force_left_eV_per_angstrom": 0.149, "dopants": {"Eu": {"effective_coordination_number": 5.24, "oxygen_bond_angstrom": 2.277, "share_of_its_oxygens_on_Si": 0.62, "share_of_its_oxygens_on_Hf": 0.33}, "Nb": {"effective_coordination_number": 4.83, "oxygen_bond_angstrom": 1.946, "share_of_its_oxygens_on_Si": 0.48, "share_of_its_oxygens_on_Hf": 0.52}}, "Si_O_Si_bridges": 38, "oxygens_on_one_Si": 20, "O_O_bonds": 0}, "structure_from_the_learned_potentials": {"cell_angstrom": [10.5, 10.5, 30.0], "elements": "Si Si O O O Si O Si Si O O Si O O Si O O O O O O Si O O Si Si Si Si O O O Si O O O O Si O Si O O O O O Si O O O Si O O Si O Si O O Si O O O Si O Si O O O O O Si O Si O O O O Hf O Hf O Hf O O Hf O Hf Hf O O Hf O O O Hf O Hf O Hf O O O Hf O Hf O Hf Hf O Hf O O O O O O O O O O O O Hf O O O O Hf Hf O O Hf O O O Hf Hf Hf O Hf O O Hf O O O O O O O O Eu Nb O O O Nb Eu O Eu Eu O O O O Nb O O Nb O", "tags": "011011000100011110110110101111011001110111111100100100111010000011000100212111112222122221121212211111221112212111212121221212121222212221112211111111111111111111111111", "positions_angstrom": [[5.265, 9.789, 6.48], [7.433, 5.813, 9.515], [9.34, 7.894, 12.362], [4.364, 3.748, 6.885], [8.477, 5.286, 10.632], [7.927, 3.685, 18.112], [2.082, 4.79, 7.536], [4.171, 7.804, 8.494], [0.012, 1.104, 7.207], [3.213, 9.597, 12.554], [4.382, 6.175, 8.213], [0.307, 8.926, 6.216], [2.952, 1.602, 7.69], [9.122, 5.533, 14.047], [8.368, 1.589, 13.546], [5.571, 3.099, 13.894], [4.487, 5.766, 14.432], [5.263, 8.869, 7.858], [0.005, 4.465, 11.9], [9.258, 0.463, 12.744], [6.665, 4.502, 9.006], [2.046, 8.476, 12.863], [1.791, 2.933, 9.414], [0.81, 10.486, 6.319], [8.366, 6.534, 15.085], [8.231, 9.89, 6.453], [10.3, 7.913, 11.122], [5.632, 8.064, 10.958], [1.165, 8.771, 14.138], [6.952, 1.243, 12.733], [0.596, 0.721, 8.706], [5.701, 2.324, 12.527], [7.576, 7.861, 14.368], [3.448, 6.298, 5.845], [4.139, 8.991, 5.554], [6.372, 9.46, 10.877], [3.082, 0.603, 11.95], [7.726, 1.991, 9.812], [2.056, 1.378, 9.024], [1.193, 8.647, 11.468], [9.371, 8.675, 9.948], [2.04, 5.643, 15.55], [6.494, 6.895, 10.226], [2.67, 4.225, 13.507], [10.071, 5.11, 10.474], [0.288, 3.501, 14.325], [1.498, 8.148, 5.425], [10.365, 4.466, 9.012], [9.743, 4.224, 13.328], [6.758, 9.815, 5.794], [2.825, 8.132, 7.635], [6.497, 3.023, 9.735], [8.307, 6.558, 8.305], [2.994, 7.885, 6.028], [4.22, 8.04, 10.096], [2.639, 0.651, 10.367], [2.859, 5.718, 14.128], [8.932, 0.849, 6.844], [8.518, 1.384, 15.137], [9.318, 9.075, 5.527], [3.603, 5.219, 7.105], [0.397, 2.699, 7.097], [4.455, 2.186, 7.492], [5.073, 0.924, 6.655], [5.97, 3.296, 11.257], [0.26, 6.562, 10.362], [5.297, 2.321, 8.891], [10.45, 8.149, 7.634], [1.056, 3.74, 8.206], [2.604, 6.934, 13.092], [9.045, 8.014, 8.464], [8.076, 9.159, 7.886], [2.029, 5.711, 24.515], [5.89, 7.065, 20.473], [9.025, 5.711, 24.512], [7.28, 5.518, 20.362], [4.272, 5.436, 16.982], [3.827, 3.564, 20.07], [5.423, 7.653, 12.556], [4.061, 8.877, 17.497], [9.018, 2.901, 24.571], [2.024, 0.46, 24.521], [0.276, 1.752, 24.149], [0.28, 0.499, 22.566], [9.859, 1.22, 16.773], [9.031, 9.59, 23.052], [9.03, 0.462, 24.523], [0.275, 3.225, 22.763], [3.777, 7.0, 24.148], [5.989, 8.522, 18.106], [9.617, 10.323, 18.212], [5.526, 8.15, 24.575], [0.108, 0.003, 19.997], [5.522, 0.46, 24.508], [0.051, 6.722, 20.475], [7.285, 0.493, 22.565], [2.028, 4.338, 23.044], [9.186, 4.694, 20.825], [1.934, 3.841, 20.87], [5.658, 9.708, 21.0], [6.975, 8.677, 19.775], [8.433, 7.226, 20.176], [9.022, 4.336, 23.046], [7.263, 5.747, 22.566], [0.375, 3.511, 19.506], [7.771, 1.311, 20.725], [6.887, 5.837, 15.414], [5.52, 4.34, 23.048], [2.029, 2.902, 24.572], [8.784, 9.94, 20.885], [2.027, 8.153, 24.574], [0.776, 1.593, 18.598], [3.03, 1.663, 19.589], [9.637, 1.918, 20.474], [7.281, 8.471, 22.763], [6.957, 2.824, 17.061], [5.522, 5.708, 24.526], [7.156, 0.35, 19.048], [3.765, 0.491, 22.56], [7.379, 2.962, 19.492], [5.528, 9.582, 23.044], [5.519, 2.901, 24.572], [0.548, 5.558, 18.976], [3.778, 8.467, 22.755], [2.027, 3.721, 18.077], [3.772, 1.751, 24.142], [2.626, 1.664, 17.511], [3.774, 3.215, 22.747], [5.496, 4.416, 20.952], [7.276, 7.0, 24.15], [0.28, 8.471, 22.753], [0.281, 5.748, 22.561], [7.269, 3.221, 22.753], [3.804, 0.082, 20.481], [0.28, 7.004, 24.144], [2.029, 9.588, 23.046], [3.781, 5.744, 22.564], [3.763, 7.004, 20.662], [5.376, 1.735, 20.314], [1.907, 7.114, 21.107], [7.272, 1.754, 24.144], [9.032, 8.15, 24.575], [3.753, 8.745, 19.536], [4.708, 0.462, 17.674], [2.471, 7.461, 17.546], [3.444, 2.616, 15.712], [4.472, 1.363, 12.116], [7.5, 5.198, 18.351], [1.938, 10.059, 20.963], [5.412, 3.998, 15.755], [2.006, 2.67, 14.404], [8.582, 3.131, 13.092], [2.386, 10.121, 17.374], [4.592, 3.106, 18.183], [5.896, 1.711, 18.415], [9.56, 9.172, 14.094], [3.518, 5.516, 19.413], [8.07, 0.14, 10.8], [0.422, 8.568, 17.248], [1.147, 1.849, 16.017], [9.424, 7.282, 16.024], [2.066, 1.419, 12.996], [4.769, 8.383, 15.512], [2.58, 5.541, 17.46], [9.448, 3.284, 17.806], [10.319, 10.079, 15.863], [5.698, 7.299, 14.389], [0.261, 8.472, 19.48]]}, "structure_after_r2SCAN": {"cell_angstrom": [10.5, 10.5, 30.0], "elements": "Si Si O O O Si O Si Si O O Si O O Si O O O O O O Si O O Si Si Si Si O O O Si O O O O Si O Si O O O O O Si O O O Si O O Si O Si O O Si O O O Si O Si O O O O O Si O Si O O O O Hf O Hf O Hf O O Hf O Hf Hf O O Hf O O O Hf O Hf O Hf O O O Hf O Hf O Hf Hf O Hf O O O O O O O O O O O O Hf O O O O Hf Hf O O Hf O O O Hf Hf Hf O Hf O O Hf O O O O O O O O Eu Nb O O O Nb Eu O Eu Eu O O O O Nb O O Nb O", "tags": "011011000100011110110110101111011001110111111100100100111010000011000100212111112222122221121212211111221112212111212121221212121222212221112211111111111111111111111111", "positions_angstrom": [[5.265, 9.789, 6.48], [7.436, 5.813, 9.509], [9.49, 7.873, 12.35], [4.364, 3.748, 6.885], [8.502, 5.332, 10.625], [8.106, 3.818, 17.928], [2.082, 4.79, 7.536], [4.171, 7.804, 8.494], [0.012, 1.104, 7.207], [3.318, 9.6, 12.456], [4.382, 6.175, 8.213], [0.307, 8.926, 6.216], [2.952, 1.602, 7.69], [9.22, 5.594, 13.974], [8.477, 1.618, 13.405], [5.644, 3.024, 13.824], [4.608, 5.807, 14.228], [5.263, 8.869, 7.858], [0.042, 4.443, 11.844], [9.431, 0.599, 12.541], [6.665, 4.502, 9.006], [2.14, 8.498, 12.733], [1.785, 2.929, 9.415], [0.81, 10.486, 6.319], [8.462, 6.648, 14.949], [8.231, 9.89, 6.453], [10.396, 7.913, 11.074], [5.673, 8.123, 10.878], [1.286, 8.776, 14.031], [7.072, 1.224, 12.614], [0.596, 0.721, 8.706], [5.796, 2.283, 12.449], [7.672, 7.966, 14.23], [3.448, 6.298, 5.845], [4.139, 8.991, 5.554], [6.446, 9.494, 10.735], [3.18, 0.602, 11.875], [7.802, 2.048, 9.643], [2.056, 1.378, 9.024], [1.272, 8.704, 11.347], [9.41, 8.64, 9.932], [2.179, 5.71, 15.349], [6.487, 6.897, 10.195], [2.768, 4.273, 13.29], [10.092, 5.129, 10.453], [0.36, 3.55, 14.267], [1.498, 8.148, 5.425], [10.365, 4.466, 9.012], [9.803, 4.264, 13.283], [6.758, 9.815, 5.794], [2.825, 8.132, 7.635], [6.531, 3.02, 9.677], [8.307, 6.558, 8.305], [2.994, 7.885, 6.028], [4.226, 8.071, 10.084], [2.691, 0.644, 10.316], [2.986, 5.759, 13.92], [8.932, 0.849, 6.844], [8.648, 1.272, 14.975], [9.318, 9.075, 5.527], [3.603, 5.219, 7.105], [0.397, 2.699, 7.097], [4.455, 2.186, 7.492], [5.073, 0.924, 6.655], [6.073, 3.285, 11.213], [0.34, 6.55, 10.339], [5.297, 2.321, 8.891], [10.45, 8.149, 7.634], [1.056, 3.74, 8.206], [2.694, 6.952, 12.876], [9.045, 8.014, 8.464], [8.076, 9.159, 7.886], [2.163, 5.876, 24.289], [6.027, 7.228, 20.269], [9.159, 5.876, 24.286], [7.411, 5.695, 20.149], [4.44, 5.671, 16.805], [3.976, 3.731, 19.861], [5.469, 7.787, 12.476], [4.209, 9.024, 17.335], [9.152, 3.066, 24.345], [2.158, 0.625, 24.295], [0.41, 1.917, 23.923], [0.414, 0.664, 22.34], [9.988, 1.305, 16.637], [9.165, 9.755, 22.826], [9.164, 0.627, 24.297], [0.409, 3.39, 22.537], [3.911, 7.165, 23.922], [6.135, 8.682, 17.925], [9.728, 10.47, 18.08], [5.66, 8.315, 24.349], [0.254, 0.169, 19.844], [5.656, 0.625, 24.282], [0.198, 6.877, 20.298], [7.418, 0.658, 22.339], [2.162, 4.503, 22.818], [9.311, 4.864, 20.623], [2.083, 3.993, 20.678], [5.796, 9.869, 20.791], [7.122, 8.837, 19.587], [8.562, 7.382, 19.958], [9.156, 4.501, 22.82], [7.397, 5.912, 22.34], [0.526, 3.653, 19.328], [7.906, 1.465, 20.521], [6.994, 5.95, 15.294], [5.654, 4.505, 22.822], [2.163, 3.068, 24.346], [8.914, 10.104, 20.702], [2.161, 8.318, 24.348], [0.927, 1.719, 18.476], [3.222, 1.834, 19.395], [9.767, 2.081, 20.29], [7.415, 8.636, 22.537], [7.198, 2.903, 16.864], [5.656, 5.873, 24.3], [7.311, 0.47, 18.861], [3.899, 0.656, 22.334], [7.542, 3.099, 19.298], [5.662, 9.747, 22.818], [5.653, 3.066, 24.346], [0.697, 5.725, 18.792], [3.912, 8.632, 22.529], [2.187, 3.84, 17.959], [3.906, 1.916, 23.916], [2.755, 1.778, 17.362], [3.908, 3.38, 22.521], [5.642, 4.582, 20.735], [7.41, 7.165, 23.924], [0.414, 8.636, 22.527], [0.415, 5.913, 22.335], [7.403, 3.386, 22.527], [3.952, 0.231, 20.265], [0.414, 7.169, 23.918], [2.162, 9.754, 22.82], [3.915, 5.909, 22.338], [3.905, 7.152, 20.474], [5.544, 1.883, 20.143], [2.049, 7.268, 20.916], [7.406, 1.919, 23.918], [9.166, 8.315, 24.349], [3.899, 8.879, 19.366], [4.838, 0.59, 17.482], [2.63, 7.606, 17.386], [3.554, 2.732, 15.599], [4.589, 1.324, 11.992], [7.627, 5.323, 18.146], [2.094, 10.236, 20.759], [5.56, 4.097, 15.651], [2.12, 2.743, 14.279], [8.602, 3.2, 13.098], [2.534, 10.254, 17.284], [4.787, 3.307, 17.984], [6.05, 1.839, 18.224], [9.664, 9.33, 14.008], [3.663, 5.667, 19.236], [8.199, 0.175, 10.618], [0.561, 8.623, 17.134], [1.274, 1.959, 15.93], [9.509, 7.404, 15.891], [2.173, 1.424, 12.91], [4.816, 8.521, 15.373], [2.719, 5.677, 17.28], [9.636, 3.434, 17.645], [10.576, 10.213, 15.764], [5.78, 7.4, 14.287], [0.38, 8.64, 19.381]]}, "run_times": ["melt and quench of 2 cells with the learned potential PET-MAD, 64 runs (168 atoms): 2,501 to 6,194 s each on 4 vCPUs (AMD EPYC, Intel Xeon).", "r²SCAN relaxation in VASP, 128 runs (168 atoms): 1,434 to 18,487 s each on 16 vCPUs (AMD EPYC, Intel Xeon).", "HSE06 single point in VASP, 4 runs (168 atoms): 1,682 to 2,807 s each on 16 vCPUs (AMD EPYC, Intel Xeon)."]}